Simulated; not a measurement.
{"formula": "CsCe2Cl6", "space_group": "P-31m", "property": "refractive index and optical absorption", "method": {"name": "r²SCAN+U by independent particles, moved to HSE06's gap, without excitons, local fields, phonons or spin–orbit coupling", "program": "dft", "known_error": "We have no test on magnets, and in our tests on 54 other crystals with direct gaps over 1.2 eV, it missed the refractive index measured below the gap by 3% on average."}, "notes": ["Spin–orbit coupling, which is left out, splits a partly filled f shell, and may change the gap and this spectrum markedly.", "The onsets share the error of HSE06's gap. We have no test on such magnets, and in our tests on 44 magnetic insulators of 3d metals HSE06 missed the measured gap by 0.7 eV on average.", "The remaining notes are on the crystal's structure and ground state.", "In our tests on UO₂, CeO₂ and CeF₃, the gap in r²SCAN+U was about 1 to 3 eV too narrow (against the measured gaps in Chen and Kaltsoyannis, J. Phys. Chem. C 126, 11426, 2022; Lukens et al., Chemical Science, 2023; and Itoh et al., Journal of Luminescence, 2009).", "r²SCAN+U can choose the wrong magnetic order, or give one to a crystal that really has none."], "caution": "Some of these results are doubtful; see the notes after them.", "values": {"refractive_index_at_long_wavelengths": 2.1, "electronic_permittivity": 4.43, "refractive_index_at_589_nm": 1.54, "refractive_index_at_589_nm_by_polarisation": {"across c": 1.5, "along c": 1.63}, "birefringence_at_long_wavelengths": 1.138, "birefringence_at_589_nm": 0.292, "abbe_number": null, "onset_of_direct_absorption_at_1_per_μm_eV": 0.86, "onset_above_band_gap_eV": 0.1, "onset_of_direct_absorption_at_10_per_μm_eV": 0.86, "direct_absorption_at_589_nm_per_μm": 2.2, "efficiency_of_an_ideal_solar_cell_0.5_μm_thick_by_direct_absorption_percent": 16.7}, "structure": {"cell": {"a": 7.549, "c": 7.362}, "sites": [["Cs", "1a", 0, 0, 0], ["Ce", "2d", "1/3", "2/3", 0.5], ["Cl", "6k", 0.3745, 0, 0.2846]], "relaxed_in": "r²SCAN+U (U = 1 eV on Ce)", "starting_structure": "a calculated one from the Alexandria database"}, "ground_state": {"method": "r²SCAN+U", "program": "dft", "energy_above_hull_meV_per_atom": 47, "magnetic_order": "ferromagnetic", "kind_of_order_is_decided_in_this_method": false}, "notes_on_the_results": {"notes": ["Every transition is moved up by 0.71 eV, which makes the least direct gap 0.86 eV, as in HSE06. The band gap in HSE06 is 0.77 eV, and without phonons nothing is absorbed between the two.", "The transition across r²SCAN+U's least direct gap, at L, is weak: its Kane energy 2|p|²/m is 0.03 eV, as a mean over polarisations (0.05 across c and 0.00 along c). No transition at that point up to 3.0 eV higher has a mean Kane energy of 1 eV. But absorption is strong just above that gap, so the transition across the least direct gap doesn't describe the edge.", "Some polarisation reaches 1 per μm at 0.86 eV, and each has done so by 1.78 eV. But they don't all reach it at once until 2.36 eV. By axis, it is first reached at 0.86 eV across c and 1.79 eV along c.", "Up to 8 eV, the mean ε₂, smoothed by 0.1 eV, has a peak of 0.58 at 2.5 eV.", "Light of 589 nm lies above the direct gap, so the index there is the real part of a complex one, which we haven't tested and which can change fast with the wavelength. The mean index doesn't rise from 656 nm to 486, where it is 1.51 and 1.38, so it has no Abbe number.", "Sunlight (AM1.5G) offers 56.6 mA/cm² above the band gap of 0.77 eV, of which a film 500 nm thick on a mirror, with no reflection at its front, absorbs 38.2 by direct transitions. With only the radiative loss of a perfect absorber with that gap, a film's efficiency would be 16.7%. That is as uncertain as the absorption near the edge.", "The shift exceeds the gap that it corrects, so the strength of the absorption near the edge is uncertain. Where that absorption is strong, the index is uncertain too, even at long wavelengths. In a magnet one shift for all transitions is crude, and those within an ion's own shell, which colour many such crystals, are missing. Its magnetic order, with its orbitals, has less symmetry than the given structure, and so adds to any difference between polarisations. Domains, or warmth, would average that part out. r²SCAN+U misplaces the f levels of Ce, so the transitions from or to them are unreliable.", "The order of its spins splits polarisations that the given structure makes alike, so the spread of the onsets is unsure, and the birefringence may owe something to that order.", "The remaining notes are on the crystal's structure and ground state.", "The crystal lies 47 meV per atom above another structure of this formula, one built by analogy with a form of KCe₂Cl₆, in space group C2/c.", "The lowest calculated mixture of competing phases rests on the fitted energy of Ce, with which that metal's compounds are usually off by 0.1 eV for each of its atoms, and seldom by over 0.3. Alloys and other metal-rich compounds of Ce are left out in r²SCAN+U, and one of them might lower the mixture.", "The magnetic order is undecided, since an order that lay near or below parallel spins in rougher runs has no final run on this structure.", "A distortion to a lower symmetry strains the crystal by up to 0.4% and shifts atoms by up to 0.05 Å, which is averaged out in the structure that is given."]}, "run_times": {"this_property": ["HSE06 single point with band energies, 3 runs (9 atoms, 3×3×3 k-mesh, spin-polarised): from 8.8 min to 12 min (both of those: bands at 10 k-points) on 16 vCPUs (Intel Xeon), summing to 30 min.", "PBEsol+U single point, 2 runs (9 atoms, 8 k-points, spin-polarised): 7 to 16 s each on 4 vCPUs (AMD EPYC).", "PBEsol+U search for the lowest filling of the orbitals (9 atoms, 8 k-points, spin-polarised, light settings): 92 s on 4 vCPUs (AMD EPYC).", "r²SCAN+U single point with independent-particle optics, 2 runs (9 atoms, 120 k-points, spin-polarised): 3.2 min (1 k-point for the optics, 38 empty bands) and 24 min (85 empty bands, k·p interpolation between the k-points) on 16 vCPUs (Intel Xeon).", "Together these used 15 vCPU-hours."]}}